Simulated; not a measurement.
{"formula": "KBiCl4", "space_group": "C2/c", "property": "relaxed structure and formation energy", "method": {"name": "r²SCAN+rVV10", "program": "dft"}, "notes": ["The values with spin–orbit coupling rest on a further run, with no atom moved. All the others leave it out. In our tests on four compounds of Pb, formation energies lay 0.12 eV per atom below measured enthalpies on average without the coupling, and 0.03 below with it.", "The hull is built from a list of measured and predicted phases of these elements, in the same method. Most of those were relaxed by a learned potential and then loosely by DFT, which in a few left the potential's cell as it was.", "Without spin–orbit coupling, which lowers free atoms of Tl, Pb, Bi and Po, the cohesive energy is too high.", "A label such as Cl1 counts that element's sites, in the structure's order.", "The formation energy is relative to bcc K, rhombohedral Bi and Cl₂ molecules.", "Our list of phases has no other structure of this formula, so none was compared.", "Without spin–orbit coupling, the gap in r²SCAN+rVV10 of a compound of Pb, Bi or Po can be far wider than the real one, as it is in PbTe and Bi₂Te₃.", "With spin–orbit coupling a gap in r²SCAN+rVV10 is usually too narrow, so it needn't be nearer the real one than the gap without."], "structure": {"cell": {"a": 7.554, "b": 17.817, "c": 6.363, "beta": 111.25}, "sites": [["K", "4e", 0, 0.1829, 0.25], ["Bi", "4e", 0, 0.4266, 0.25], ["Cl", "8f", 0.2178, 0.4479, 0.6925], ["Cl", "8f", 0.2375, 0.3243, 0.2229]], "relaxed_in": "r²SCAN+rVV10", "before_relaxation": {"source": "a calculated one from the Alexandria database", "space_group": "C2/c", "cell": {"a": 8.747, "b": 17.264, "c": 7.329, "beta": 118.95}, "sites": [["K", "4e", 0, 0.1763, 0.25], ["Bi", "4e", 0, 0.4344, 0.25], ["Cl", "8f", 0.1973, 0.4443, 0.6777], ["Cl", "8f", 0.2161, 0.3282, 0.2583]]}}, "values": {"formation_energy_eV_per_atom": -1.579, "energy_above_hull_meV_per_atom": 54, "cohesive_energy_eV_per_atom": 3.03, "band_gap_eV": 4.27, "gap_is_direct": true, "least_direct_gap_eV": 4.27, "density_g_per_cm3": 3.24, "volume_Å3_per_atom": 33.26, "magnetic_order": "none", "formation_energy_with_spin_orbit_eV_per_atom": -1.507, "band_gap_with_spin_orbit_eV": 3.13, "least_direct_gap_with_spin_orbit_eV": 3.18, "dimensions_of_bonding": 3, "is_polar": false, "nearest_neighbours_Å": {"Bi–Cl": 2.61, "K–Cl": 3.09}, "neighbours": {"K": "6 Cl (2 at 3.09, 2 at 3.13 and 2 at 3.22 Å) [KCl₆ octahedron, angles 73 to 103°]", "Bi": "6 Cl (2 at 2.61, 2 at 2.72 and 2 at 2.88 Å) [BiCl₆ octahedron, uneven bonds, angles 78 to 102°]", "Cl1": "2 Bi at 2.72 and 2.88 Å and 1 K at 3.09 Å", "Cl2": "1 Bi at 2.61 Å and 2 K at 3.13 and 3.22 Å"}, "lowest_mixture_of_other_formulas": [{"formula": "K2BiCl5", "space_group": "Pnma", "share_of_atoms": 0.667, "formation_energy_eV_per_atom": -1.835, "structure_is_from": "Alexandria"}, {"formula": "BiCl3", "space_group": "Cmc2_1", "share_of_atoms": 0.333, "formation_energy_eV_per_atom": -1.23, "structure_is_from": "our own calculations"}], "energy_above_that_mixture_meV_per_atom": 54}, "notes_on_the_results": {"notes": ["DFT reaches this structure both by itself and after a learned potential has taken the relaxation's first steps. No distortion of lower symmetry was looked for, except any that an order of spins or orbitals brings, so the crystal may be unstable against one.", "Through its 6 Cl, Bi shares edges with 2 Bi. That count leaves out K.", "No moments survive from a start with parallel spins.", "The band gap is direct, at a point near k = (0.4, 1, 0.03). Here k is in the reciprocal axes of the conventional cell."], "on_the_method": {"known_error": "On compounds with a large volume per atom in our tests, it missed measured formation enthalpies by 0.06 eV per atom and volumes by 1.7% on average. Its competing phases and elements may have used any of our builds. Put on one zero, their energies agreed within 0.13 meV per atom in nine of ten, but about one magnetic run in fifty ended in another state."}}, "run_times": {"relaxation_and_ground_state": ["The learned potential PET-MAD, first guess at the structure, which DFT may not use (12 atoms): 21 s on 4 vCPUs (AMD EPYC).", "r²SCAN+rVV10 single point, 4 runs (12 atoms): from 13 s (20 k-points) to 21 s (108 k-points) on 4 vCPUs, summing to 73 s.", "r²SCAN+rVV10 relaxation, 2 runs (12 atoms): 28 s (16 k-points, 9 steps) and 35 s (24 k-points, 10 steps) on 4 vCPUs (AMD EPYC).", "r²SCAN+rVV10 relaxation, 2 runs (12 atoms, 2 steps): 7 s (20 k-points) and 8 s (24 k-points) on 16 vCPUs (AMD EPYC).", "r²SCAN+rVV10 single point with band energies (12 atoms, 24 k-points, bands at 84 k-points): 46 s on 4 vCPUs (Intel Xeon Platinum 8488C).", "r²SCAN+rVV10 single point with band energies, 2 runs (12 atoms, 24 k-points): 7 s (bands at 22 k-points) and 17 s (bands at 34 k-points) on 16 vCPUs (Intel Xeon).", "r²SCAN+rVV10+SOC single point with band energies, 2 runs (12 atoms, 20 k-points): 8 s (bands at 15 k-points) and 9 s (with a search for the band edges over many further k-points) on 16 vCPUs (AMD EPYC).", "Together these used 28 vCPU-minutes."]}}